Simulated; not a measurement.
{"formula": "Sr5V3O13", "space_group": "P6_3/m", "property": "refractive index and optical absorption", "method": {"name": "r²SCAN by independent particles, moved to HSE06's gap, without excitons, local fields, phonons or spin–orbit coupling", "program": "dft", "known_error": "We have no test on magnets, and in our tests on 54 other crystals with direct gaps over 1.2 eV, it missed the refractive index measured below the gap by 3% on average."}, "notes": ["In a magnet one shift for all transitions is crude, and those within an ion's own shell, which colour many such crystals, are missing.", "The onsets share the error of HSE06's gap. We have no test on such magnets, and in our tests on 44 magnetic insulators of 3d metals HSE06 missed the measured gap by 0.7 eV on average.", "The remaining notes are on the crystal's structure and ground state.", "Where the moments lie on non-metals, the gap in r²SCAN can be far narrower than a hybrid functional's.", "r²SCAN can choose the wrong magnetic order, or give one to a crystal that really has none."], "structure": {"cell": {"a": 10.072, "c": 7.426}, "sites": [["Sr", "4f", "1/3", "2/3", 0.0014], ["Sr", "6h", 0.0097, 0.2561, 0.25], ["V", "6h", 0.3996, 0.3665, 0.25], ["O", "2a", 0, 0, 0.25], ["O", "6h", 0.1625, 0.6787, 0.25], ["O", "6h", 0.5327, 0.1292, 0.25], ["O", "12i", 0.094, 0.3433, 0.5669]], "relaxed_in": "r²SCAN", "starting_structure": "a calculated one from the Alexandria database"}, "values": {"refractive_index_at_long_wavelengths": 1.84, "electronic_permittivity": 3.37, "refractive_index_at_589_nm": 1.87, "refractive_index_at_589_nm_by_polarisation": {"across c": 1.88, "along c": 1.86}, "birefringence_at_long_wavelengths": 0.009, "birefringence_at_589_nm": 0.012, "abbe_number": 33, "onset_of_direct_absorption_at_1_per_μm_eV": 3.56, "onset_above_band_gap_eV": 0.08, "onset_of_direct_absorption_at_10_per_μm_eV": 6.05, "direct_absorption_at_589_nm_per_μm": 0, "efficiency_of_an_ideal_solar_cell_0.5_μm_thick_by_direct_absorption_percent": 0.9}, "ground_state": {"method": "r²SCAN", "program": "dft", "energy_above_hull_meV_per_atom": 20, "magnetic_order": "antiferromagnetic"}, "notes_on_the_results": {"notes": ["Every transition is moved up by 1.57 eV, which makes the least direct gap 3.50 eV, as in HSE06. That is also its band gap, to within 0.02 eV.", "The transition across r²SCAN's least direct gap, at A, is forbidden or nearly so: its Kane energy 2|p|²/m is under 0.01 eV. The first transition at that point whose mean Kane energy is 1 eV or more lies 2.80 eV higher.", "Some polarisation reaches 1 per μm at 3.55 eV, and at 3.73 eV all of them do, a spread of 0.18 eV. By axis, it is first reached at 3.55 eV across c and 3.73 eV along c. In between, the strongest absorption falls back to 1.8 per μm, at 3.70 eV.", "Up to 10 eV, the mean ε₂, smoothed, has 5 peaks, of which the lowest in energy and the most prominent are 0.23 at 4.1 eV, 4.9 at 6.4 eV, 4.2 at 7.8 eV and 5.7 at 9.4 eV."]}, "run_times": {"this_property": ["HSE06 single point with band energies (42 atoms, 12 k-points, bands at 4 k-points, spin-polarised): 2.1 min on 32 vCPUs (AMD EPYC).", "r²SCAN single point with independent-particle optics, 2 runs (42 atoms, 80 k-points, spin-polarised): 1.8 min (1 k-point for the optics, 141 empty bands) and 56 min (215 empty bands) on 16 vCPUs.", "Together these used 17 vCPU-hours."]}}